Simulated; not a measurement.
{"formula": "Nb2Se", "space_group": "C2/m", "property": "band gap", "method": {"name": "HSE06, without phonons or spin–orbit coupling", "program": "dft", "known_error": "In our tests HSE06 closed several narrow gaps, of up to 0.3 eV, and an optical one of 0.75 eV. A zero can also be false where the real crystal has a lower symmetry."}, "notes": ["The calculation keeps the crystal's symmetry, so it could miss a gap that needs orbitals or charges to order, or atoms to pair."], "values": {"band_gap_eV": 0.0}, "structure": {"cell": {"a": 14.044, "b": 3.434, "c": 9.349, "beta": 92.41}, "sites": [["Nb", "4i", 0.0849, 0, 0.3979], ["Nb", "4i", 0.2173, 0, 0.1222], ["Nb", "4i", 0.2564, 0, 0.623], ["Nb", "4i", 0.414, 0, 0.3545], ["Se", "4i", 0.14, 0, 0.8596], ["Se", "4i", 0.4235, 0, 0.8146]], "relaxed_in": "r²SCAN", "starting_structure": "a measured one from the Crystallography Open Database"}, "ground_state": {"method": "r²SCAN", "program": "dft", "energy_above_hull_meV_per_atom": 0, "band_gap_eV": 0.0, "magnetic_order": "none"}, "run_times": {"this_property": ["HSE06 single point with band energies (12 atoms, 81 k-points, bands at 11 k-points): 4.1 min on 16 vCPUs (AMD EPYC).", "HSE06 single point (12 atoms, 81 k-points): 98 s on 16 vCPUs (AMD EPYC).", "Together these used 92 vCPU-minutes."]}}